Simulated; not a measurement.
{"formula": "Ba2NiZn6", "space_group": "P-3m1", "property": "orbital make-up of the electronic states", "method": {"name": "r²SCAN, with Löwdin's projections of the states", "program": "our DFT code", "known_error": "In our tests on 61 crystals, our DFT code and VASP agreed within 0.05 eV on a centre and 1 point on a share nine times in ten, but another choice of orbitals often changes a share by 10 to 60% of itself, and typically moves a centre by 0.1 eV, or by 0.3 for an early metal's d and 0.7 for a metal's p."}, "notes": ["Our DFT code projects the states on free atoms' orbitals, made orthogonal by Löwdin's method, and our own script averages over energy, so counts and shares are approximate.", "A shell's centre is the mean energy of the middle 80% of its filled states, over all its element's atoms, and its marks are the means around their 10% and 90% points. Its count includes its share of the bonds, so a formally empty shell has one too.", "In our tests against measurement (in arXiv:1505.05245 and arXiv:2007.11150), r²SCAN put the d states of Zn and Cd 1.6 to 3.2 eV too high.", "Energies are from the Fermi level, and states are counted down to −12 eV, or −17 for Ba 5p and Zn 3d. A shell may have gaps between its marks, so its centre is a mean and needn't be a level. Weight in a distant band can pull a mark far out, and the centre too.", "Densities of states are of both spins, and are converged to about 5%, except beside narrow peaks and in dips. Those at the Fermi level are averaged over about 0.1 eV, so beside a steep edge they take in its tail.", "The empty d shell of Ba is projected on for the shares, and not for the counts.", "The d shell of Ba is wide enough to take in part of the neighbours' states, so its weight at the Fermi level can be too high.", "These states are calculated without spin–orbit coupling, which would split Ba 5p."], "caution": "Some of these results are doubtful; see the notes after them.", "values": {"filled_shells": {"Ba 5p": {"electrons_per_atom": 6.0, "centre_eV": -13.83, "lower_mark_eV": -14.0, "upper_mark_eV": -13.7}, "Ni 3d": {"electrons_per_atom": 9.1, "centre_eV": -1.74, "lower_mark_eV": -2.6, "upper_mark_eV": -1.1}, "Zn 3d": {"electrons_per_atom": 10.0, "centre_eV": -7.39, "lower_mark_eV": -7.8, "upper_mark_eV": -7.0}}, "states_at_the_fermi_level_per_eV_per_atom": 0.52, "mean_states_per_eV_per_atom_in_ranges_from_the_fermi_level": {"−1.5 to 0 eV": 0.53, "−0.3 to 0 eV": 0.48, "0 to 0.3 eV": 0.6, "0 to 1.5 eV": 0.59}, "shares_at_the_fermi_level_percent": {"Ba 5d": 42, "Ni 3d": 9, "Zn 3d": 1, "the rest": 48}, "states_at_the_fermi_level_per_eV_per_atom_of_its_element": {"Ba 5d": 0.99, "Ni 3d": 0.43, "Zn 3d": 0.007}}, "structure": {"cell": {"a": 6.618, "c": 5.574}, "sites": [["Ba", "2d", "1/3", "2/3", 0.1823], ["Ni", "1a", 0, 0, 0], ["Zn", "6i", 0.1422, 0.8578, 0.6826]], "relaxed_in": "r²SCAN", "starting_structure": "a calculated one from the Alexandria database"}, "ground_state": {"method": "r²SCAN", "program": "our DFT code", "energy_above_hull_meV_per_atom": 136, "magnetic_order": "none"}, "notes_on_the_results": {"notes": ["Within 1.5 eV of the Fermi level the density of states, per eV and atom and averaged over about 0.1 eV, is highest (1.01) at the lower end of that range. Within 1.5 eV of the Fermi level it is lowest (0.40) at −0.80 eV.", "The rest of the states lies in shells that aren't named, such as most elements' outer s, or in no orbital, as between the atoms. At the Fermi level it is so large that the named shells are a poor description. Most metals' empty p shells aren't projected on, so their neighbours' counts and shares take in part of that weight."]}, "run_times": {"this_property": ["Our DFT code, r²SCAN single point with density of states, 2 runs (9 atoms, 252 k-points, 12×12×12 k-mesh for the density of states): 21 to 34 s each on 16 vCPUs (Intel Xeon).", "Of these, the runs added for the analysis of the shells (methods run: r²SCAN) used 5.6 vCPU-minutes.", "Of these, the runs added for the analysis of the Fermi level (methods run: r²SCAN) used 9.1 vCPU-minutes.", "A calculation may also rest on runs that weren't added for it."]}}